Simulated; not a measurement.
{"formula": "Ag14AuGa", "space_group": "Amm2", "property": "plasma frequency and Fermi velocity", "method": {"name": "r²SCAN", "program": "The DFT code and BoltzTraP2 26.3.1", "known_error": "In our tests on 28 metals, its plasma frequencies missed the measured ones by 13% in the median and were mostly too high, most of all in the magnets Fe and FeSn, at 1.7 and 2.6 times the measured."}, "notes": ["BoltzTraP2 interpolated the bands from 6472 irreducible k-points. The sums over the Fermi surface are at 300 K, without spin–orbit coupling. The plasma frequency is Drude's, unscreened. All electrons are taken to have one mean free path λ, which isn't calculated. Correlations that make electrons heavier are left out."], "structure": {"cell": {"a": 9.485, "b": 5.759, "c": 10.081}, "sites": [["Ag", "2a", 0, 0, 0.0007], ["Ag", "2a", 0, 0, 0.5], ["Ag", "4c", 0.2477, 0, 0.6657], ["Ag", "4c", 0.2509, 0, 0.1666], ["Ag", "4d", 0, 0.2492, 0.251], ["Ag", "4e", 0.5, 0.2499, 0.5809], ["Ag", "8f", 0.2513, 0.2488, 0.4158], ["Au", "2b", 0.5, 0, 0.8304], ["Ga", "2b", 0.5, 0, 0.3294]], "relaxed_in": "r²SCAN", "starting_structure": "a calculated one from the Alexandria database"}, "values": {"plasma_frequency_eV": 6.77, "rms_fermi_velocity_1e5_m_per_s": 10.6, "resistivity_times_mean_free_path_1e-16_ohm_m2": 12.2, "lowest_plasma_frequency_eV": 6.61, "highest_plasma_frequency_eV": 6.86, "resistivity_times_mean_free_path_along_best_axis_1e-16_ohm_m2": 11.9, "resistivity_times_mean_free_path_along_worst_axis_1e-16_ohm_m2": 12.7}, "ground_state": {"method": "r²SCAN", "program": "dft", "energy_above_hull_meV_per_atom": 16, "magnetic_order": "none"}, "notes_on_the_results": {"notes": ["The plasma frequency is 6.86 eV along a, 6.82 along b and 6.61 along c, with a root mean square of 6.77. On their own k-mesh, these sums have 0.27 states per eV and atom at the Fermi level.", "The resistivity times λ is 11.9 × 10⁻¹⁶ Ω m² along a, 12.1 along b and 12.7 along c, with a harmonic mean of 12.2."]}, "run_times": {"this_property": ["r²SCAN single point with band energies, 28 runs (16 atoms, 180 k-points): from 19 s (bands at 63 k-points) to 3.2 min (bands at 498 k-points) on 16 vCPUs, summing to 35 min.", "BoltzTraP2, band interpolation and Boltzmann transport, 5 runs (16 atoms): from 9 s (5 bands, 63 irreducible k-points) to 40 s (6 bands, 2,371 irreducible k-points) on 4 vCPUs, summing to 92 s.", "BoltzTraP2, band interpolation and Boltzmann transport (16 atoms, 6 bands, 6,472 irreducible k-points): 2.5 min on 32 vCPUs (Intel Xeon).", "Together these used 11 vCPU-hours."]}}